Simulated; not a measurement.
{"formula": "Fr2Rh3S4", "space_group": "Fmmm", "property": "refractive index and optical absorption", "method": {"name": "r²SCAN+rVV10 by independent particles, moved to HSE06's gap, without excitons, local fields, phonons or spin–orbit coupling", "program": "dft", "known_error": "We have no test on magnets, and in our tests on 54 other crystals with direct gaps over 1.2 eV, it missed the refractive index measured below the gap by 3% on average."}, "notes": ["In a magnet one shift for all transitions is crude, and those within an ion's own shell, which colour many such crystals, are missing.", "Spin–orbit coupling, which is left out, may change the gap and this spectrum.", "The onsets share the error of HSE06's gap. In our one test on a magnet of a 4d or 5d metal HSE06's gap was about 2 eV wider than the measured one, and in 44 magnetic insulators of 3d metals it missed by 0.7 eV on average.", "Coordinates of k are in the reciprocal axes of the conventional cell.", "The remaining notes are on the crystal's structure and ground state.", "Nearly all the compounds of Fr from which the hull is built are copies of like elements' compounds, so a missing competing phase is likelier than usual.", "The magnetic orders were compared without spin–orbit coupling, which is strong on Rh, and can change which is lowest.", "r²SCAN+rVV10 can choose the wrong magnetic order, or give one to a crystal that really has none."], "caution": "Some of these results are doubtful; see the notes after them.", "values": {"refractive_index_at_long_wavelengths": 2.66, "electronic_permittivity": 7.09, "refractive_index_at_589_nm": 3.2, "refractive_index_at_589_nm_by_polarisation": {"along a": 3.49, "along b": 3.44, "along c": 2.59}, "birefringence_at_long_wavelengths": 0.396, "birefringence_at_589_nm": 0.899, "abbe_number": null, "onset_of_direct_absorption_at_1_per_μm_eV": 2.06, "onset_above_band_gap_eV": 0.78, "onset_of_direct_absorption_at_10_per_μm_eV": 2.3, "direct_absorption_at_589_nm_per_μm": 1.1, "efficiency_of_an_ideal_solar_cell_0.5_μm_thick_by_direct_absorption_percent": 11.0}, "structure": {"cell": {"a": 6.066, "b": 10.371, "c": 14.937}, "sites": [["Fr", "8i", 0, 0, 0.3366], ["Rh", "4a", 0, 0, 0], ["Rh", "8e", 0.25, 0.25, 0], ["S", "16m", 0, 0.1673, 0.104]], "relaxed_in": "r²SCAN+rVV10", "starting_structure": "a guess, made by putting other elements into another crystal's structure, with its cell estimated from like compounds, by learned potentials and a fit to DFT's volumes"}, "ground_state": {"method": "r²SCAN+rVV10", "program": "dft", "energy_above_hull_meV_per_atom": 0, "magnetic_order": "ferromagnetic", "kind_of_order_is_decided_in_this_method": false}, "notes_on_the_results": {"notes": ["Every transition is moved up by 0.94 eV, which makes the least direct gap 1.96 eV, as in HSE06. The band gap in HSE06 is 1.27 eV, and without a phonon or the flip of a spin nothing is absorbed between the two.", "The transition across r²SCAN+rVV10's least direct gap, at the zone-boundary point k = (0, 1, 1), is forbidden or nearly so: its Kane energy 2|p|²/m is under 0.01 eV. The first transition at that point whose mean Kane energy is 1 eV or more lies 0.95 eV higher.", "Some polarisation reaches 1 per μm at 2.03 eV, and at 2.59 eV all of them do, a spread of 0.56 eV. By axis, it is first reached at 2.05 eV along a, 2.03 eV along b and 2.59 eV along c. In between, the strongest absorption falls back to 1.5 per μm, at 2.19 eV.", "Up to 9 eV, the mean ε₂, smoothed by 0.1 eV, has peaks of 8.3 at 2.9 eV, 12 at 3.9 eV, 6.2 at 6.4 eV and 4.6 at 8.4 eV.", "Light of 589 nm lies above the direct gap, so the index there is the real part of a complex one, which we haven't tested and which can change fast with the wavelength. The mean index rises by 0.2682 from 656 to 486 nm, for an Abbe number of 8.2, which doesn't count, since the crystal absorbs at or near those wavelengths.", "Sunlight (AM1.5G) offers 36.6 mA/cm² above the band gap of 1.27 eV, of which a film 500 nm thick on a mirror, with no reflection at its front, absorbs 12.6 by direct transitions. With only the radiative loss of a perfect absorber with that gap, a film's efficiency would be 11.0%.", "HSE06 can hold up moments and open a false gap in a compound of a 4d or 5d metal that is really a metal, as many ruthenates and molybdates are.", "The remaining notes are on the crystal's structure and ground state.", "The magnetic order is undecided, since the lowest states are too close to rank with confidence.", "Calculated moments can open a gap as narrow as this crystal's in one that is really a metal, as r²SCAN's do in TaSe₂, though a real gap may also be wider."]}, "run_times": {"this_property": ["HSE06 single point with band energies (9 atoms, 32 k-points, bands at 2 k-points, spin-polarised): 35 s on 16 vCPUs (Intel Xeon).", "r²SCAN+rVV10 single point with independent-particle optics, 2 runs (9 atoms, 192 k-points, spin-polarised): 25 s (1 k-point for the optics, 30 empty bands) and 6.1 min (58 empty bands, k·p interpolation between the k-points) on 16 vCPUs (Intel Xeon).", "Together these used 1.9 vCPU-hours."]}}